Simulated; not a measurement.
{"formula": "Te2Se", "space_group": "R3m", "property": "core-level shift in X-ray photoemission", "of": {"line": "Se 3d", "reference": "2H-NbSe₂, in space group 194"}, "method": {"name": "r²SCAN without spin–orbit coupling, with a core electron taken out of one atom in a supercell of 48 atoms, and the valence electrons relaxed (ΔSCF). Our own script subtracts the reference crystal's result", "program": "VASP 6.6.1, with our DFT code and pydefect 0.10.1 for a charged supercell's images", "known_error": "In our tests on 31 lines of mostly covalent crystals with a gap and no oxygen or halogen, it missed the measured shifts by 0.3 eV on average, usually too high, and by about 0.9 in diamond, AlN and ZnS, while in ionic oxides most shifts were about 1 eV too high."}, "notes": ["The hole leaves the supercell charged. The screening part includes a correction of +0.08 eV for its periodic images, with the electrons' permittivity of 13.1 to 27.1 that our DFT code gives in r²SCAN.", "Counted from the valence band's top, as the known error's measurements of such crystals are too, a shift tells as much of that top as of the atom's charge. Counted from the Fermi level, as most spectra are, the line would lie higher by up to that top's real distance from the conduction band. The top is r²SCAN's, whose error differs between kinds of state, so a small shift between two crystals with unlike tops may be the functional's.", "If the valence band's top is mainly of the p states of Te, spin–orbit coupling would raise it, and the shift with it, by tenths of an eV.", "A positive shift is a higher binding energy than the reference's. The initial-state part is from the level's depth in the ground state, and the screening part is positive where the hole is screened less well than in the reference. Satellites, vibrations and surfaces are left out.", "The level's depth is from the crystal's own cell, and the screening part from two runs of the supercell with the same settings, with the hole and without. There the hole's atom is a species of its own, and the others may have softer PAW files.", "The reference was calculated at its measured structure.", "The remaining notes are on the crystal's structure and ground state.", "Without spin–orbit coupling, a narrow gap in r²SCAN+rVV10 of a compound of Sb, Te, Hg or Tl can be too wide as well as too narrow.", "With spin–orbit coupling a gap in r²SCAN+rVV10 is usually too narrow, so it needn't be nearer the real one than the gap without."], "values": {"binding_energy_from_the_valence_band_top_eV": 53.08, "binding_energy_shift_eV": -0.02, "initial_state_part_eV": 0.28, "screening_part_eV": -0.3, "counted_from": "the valence band's top", "reference_counted_from": "the Fermi level"}, "structure": {"cell": {"a": 4.064, "c": 19.471}, "sites": [["Te", "3a", 0, 0, 0], ["Te", "3a", 0, 0, 0.237], ["Se", "3a", 0, 0, 0.4878]], "relaxed_in": "r²SCAN+rVV10", "starting_structure": "a calculated one from the Open Quantum Materials Database"}, "ground_state": {"method": "r²SCAN+rVV10", "program": "our DFT code", "energy_above_hull_meV_per_atom": 61, "magnetic_order": "none"}, "notes_on_the_results": {"notes": ["The remaining notes are on the crystal's structure and ground state.", "The crystal lies 61 meV per atom above another structure of this formula, one from our own calculations in space group C2, whose strongest bonds, judged by their lengths, form chains."]}, "run_times": {"this_property": ["Our DFT code, r²SCAN DFPT permittivity and Born charges with their ground state (3 atoms, 392 k-points, 1,568-point k-mesh for the density and further k-points of its own for the field's response): 2.2 min on 4 vCPUs (AMD EPYC).", "pydefect, image-charge correction: 2 s on 4 vCPUs (AMD EPYC).", "Its runs, timed or not, include those on its reference."]}}